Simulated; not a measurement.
{"formula": "Ba3CeTe7", "space_group": "Imm2", "property": "electric field gradients and quadrupole couplings", "method": {"name": "r²SCAN+rVV10", "program": "dft", "known_error": "In our tests on 74 crystals, 83 quadrupole couplings of various elements lay typically 10% from the measured ones, and within 25% four times in five, though small ones can be far off."}, "notes": ["The gradients are for atoms at rest. Vzz is the tensor's principal value of largest size. A coupling is the size of eQVzz/h, for the isotope's tabulated quadrupole moment Q (Stone, IAEA, INDC(NDS)-0833, 2021). A site's number counts its element's sites in the structure's order.", "Spin–orbit coupling is left out, which can move the gradients at and beside Ce and Te. In our tests it moved some heavy elements' by next to nothing, and Bi's in Bi₂Se₃ by over half.", "The remaining notes are on the crystal's structure and ground state.", "r²SCAN leaves the 4f electron of trivalent Ce at the Fermi level, which can make an insulator a metal. A partly filled 4f shell has several states in r²SCAN, and a calculation can end in one that is up to 0.1 eV per atom above the lowest."], "caution": "The crystal's structure or ground state is in some doubt; see the notes after the results.", "values": {"sites": {"Ba1": {"Vzz_1e21_V_per_m2": -0.62, "asymmetry": 0.71, "Vzz_axis": "along b (towards a neighbouring Te)", "isotope": "137Ba", "quadrupole_coupling_size_MHz": 3.56, "highest_NQR_line_MHz": 1.92}, "Ba2": {"Vzz_1e21_V_per_m2": 3.87, "asymmetry": 0.42, "Vzz_axis": "towards a neighbouring Te", "isotope": "137Ba", "quadrupole_coupling_size_MHz": 22.1, "highest_NQR_line_MHz": 11.3}, "Ce": {"Vzz_1e21_V_per_m2": null}, "Te1": {"Vzz_1e21_V_per_m2": -4.88, "asymmetry": 0.33}, "Te2": {"Vzz_1e21_V_per_m2": 76.2, "asymmetry": 0.22}, "Te3": {"Vzz_1e21_V_per_m2": 6.03, "asymmetry": 0.53}, "Te4": {"Vzz_1e21_V_per_m2": 71.9, "asymmetry": 0.15}}}, "structure": {"cell": {"a": 6.231, "b": 13.204, "c": 10.116}, "sites": [["Ba", "2a", 0, 0, 0], ["Ba", "4d", 0, 0.2607, 0.287], ["Ce", "2b", 0, 0.5, 0.9038], ["Te", "2a", 0, 0, 0.3503], ["Te", "4c", 0.278, 0, 0.6921], ["Te", "4d", 0, 0.2651, 0.9422], ["Te", "4d", 0, 0.3958, 0.6121]], "relaxed_in": "r²SCAN+rVV10", "starting_structure": "a calculated one, made by putting other elements into a structure from the Materials Project or the Crystallography Open Database and relaxing it with the learned potential PET-OMat"}, "ground_state": {"method": "r²SCAN+rVV10", "program": "dft", "energy_above_hull_meV_per_atom": 60, "magnetic_order": "none"}, "notes_on_the_results": {"notes": ["In 10²¹ V/m², Vzz comes out as −3.58 (asymmetry 0.38) at Ce. That isn't given as a value, since the f shell may be partly filled, and this calculation can't be relied on for which of its orbitals are filled.", "The remaining notes are on the crystal's structure and ground state.", "In r²SCAN+rVV10, a gap as narrow as this crystal's is often half the real one, or less.", "Its Ce comes out tetravalent, with no moment, which is doubtful in a compound without N, O, F or Cl: in our tests Ce was trivalent in all 30 such compounds that had a gap and a measured structure, though most of their formulas ask for that. So the real crystal, if it exists, may have moments on Ce, and then a narrower gap or none, whatever the method's usual error."]}, "run_times": {"this_property": ["r²SCAN+rVV10 single point with electric field gradients (11 atoms, 96 k-points): 2.1 min on 4 vCPUs (Intel Xeon)."]}}